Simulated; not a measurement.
{"formula": "Ca8Mg2In", "space_group": "Imm2", "property": "optical response and colour of a metal", "method": {"name": "r²SCAN", "program": "dft", "known_error": "In our tests on 21 metals, its reflectance near 633 nm missed the measured one by 4 percentage points in the median, but by 19 to 28 in copper, TiN and AuAl₂, and in an earlier test by 38 in VN."}, "notes": ["The spectrum is that of independent particles, without local fields or spin–orbit coupling. The free electrons' damping isn't calculated, but taken as 0.1 eV. The transitions between bands are smeared by 0.1 eV, and their lifetimes, which would smooth peaks and dips, are left out.", "A reflectance is a flat surface's at normal incidence, and the colour is that of its mirror reflection in daylight. They and ε are means over polarisations. The film is free-standing and has that mean ε, and the sunlight is AM1.5G. The sphere is far smaller than the wavelength, and a value for a range is a mean over photon energy.", "The lowest plasmon is taken as the first energy at which ε₁ rises through zero with an ε₂ under 2, or under 5 if that zero is sharp. The strongest peak of energy loss can lie far higher. Over 8 eV ε₁ often grazes zero, so the plasmon can be many eV wide, and another zero could have counted. Its energy hasn't been tested against measurement."], "structure": {"cell": {"a": 5.494, "b": 17.881, "c": 8.082}, "sites": [["Ca", "2a", 0, 0, 0], ["Ca", "2b", 0, 0.5, 0.1697], ["Ca", "4d", 0, 0.1536, 0.6184], ["Ca", "4d", 0, 0.2105, 0.0942], ["Ca", "4d", 0, 0.3949, 0.7962], ["Mg", "4d", 0, 0.3428, 0.3883], ["In", "2a", 0, 0, 0.4026]], "relaxed_in": "r²SCAN", "starting_structure": "a calculated one from the Alexandria database"}, "values": {"unscreened_plasma_energy_of_free_electrons_eV": 2.37, "least_unscreened_plasma_energy_over_polarisations_eV": 2.13, "polarisation_of_plasmon_and_onset": "along a", "lowest_plasmon_eV": 9.37, "interband_onset_eV": null, "reflectance_percent": {"450 nm": 62, "550 nm": 61, "633 nm": 65, "650 nm": 66}, "permittivity_at_633_nm": {"ε1": -7.9, "ε2": 8.3}, "interband_ε2": {"0.5 eV": 81, "0.75 eV": 43, "1 eV": 31, "1.25 eV": 21, "1.5 eV": 14, "2 eV": 8.0, "3 eV": 3.4, "5 eV": 2.8}, "plasmonic_quality_−ε1/ε2_at_633_nm": 0.96, "colour_CIELAB": {"L*": 83, "a*": 0, "b*": 1, "C*": 1}, "sunlight_absorbed_by_an_opaque_piece_percent": 33, "daylight_through_a_10_nm_film_percent": 46, "width_of_hyperbolic_range_eV": 0.0, "absorption_of_a_small_sphere_in_water_um2_per_um3": {"400 to 700 nm": 48, "700 to 1350 nm": 6.4}, "mean_interband_ε2_from_800_to_2500_nm": 34}, "ground_state": {"method": "r²SCAN", "program": "dft", "energy_above_hull_meV_per_atom": 49, "magnetic_order": "none"}, "notes_on_the_results": {"notes": ["The free electrons' plasma energy is 2.37 eV (2.7 along a, 2.1 along b and 2.3 along c). The plasmon is given for light polarised along a, where the crystal conducts best. With the transitions between bands, the lowest plasmon lies at 9.37 eV, where that polarisation's ε₁ rises through zero and ε₂, with the free electrons' part, is 0.18.", "Up to 8 eV, the mean ε₂ of the transitions between bands has a local peak of 3.6 at 5.5 eV. For light polarised along a, the ε₂ of the transitions between bands is already over 1 at 0.3 eV, the lowest energy that is looked at, so no onset is given. A clear window, in which it stays under 1 just above the plasmon, is looked for only where the plasmon lies under 5 eV.", "At 633 nm, depending on the polarisation, it reflects 61% along a, 64% along b and 69% along c, a contrast of 8 points.", "Between 0.5 and 5 eV, a small sphere of it in water absorbs with its most prominent peak at 3.18 eV, where its cross-section for each volume is 102 μm² per μm³ and ε is −2.6 + 2.6i. The sphere's plasmon needs ε₁ near −3.5 and a small ε₂.", "From 4.82 eV to 5.30 eV, ε₁ is negative for one polarisation and positive for another, and that is the widest of several such stretches. But to count as hyperbolic it has to be larger in size than ε₂ in both, and no such range is 0.05 eV wide. Within that stretch it comes nearest at 5.15 eV, where ε is −0.05 + 3.0i along a, 0.26 + 3.2i along b and −0.26 + 3.4i along c."]}, "run_times": {"this_property": ["r²SCAN single point with independent-particle optics (11 atoms, 160 k-points, 80-point k-mesh for the optics, 204 bands, k·p interpolation between the k-points): 3.2 min on 4 vCPUs (AMD EPYC)."]}}